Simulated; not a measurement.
{"formula": "Rh4Ge3Sb", "space_group": "Pm", "property": "relaxed structure and formation energy", "method": {"name": "r²SCAN", "program": "dft", "known_error": "On alloys and other crystals with few anions or none in our tests, it missed measured formation enthalpies by 0.05 eV per atom and volumes by 1.5% on average. Its competing phases and elements may have used any of our builds. Put on one zero, their energies agreed within 0.13 meV per atom in nine of ten, but about one magnetic run in fifty ended in another state."}, "notes": ["A learned potential took the relaxation's first steps, and DFT finished it. No distortion of lower symmetry was looked for, except any that an order of spins or orbitals brings, so the crystal may be unstable against one.", "The values with spin–orbit coupling rest on a further run, with no atom moved. All the others leave it out.", "The hull is built from a list of measured and predicted phases of these elements, in the same method. Most of those were relaxed by a learned potential and then loosely by DFT, which in a few left the potential's cell as it was.", "In our tests the cohesive energies of 22 transition metals missed by 0.4 eV per atom on average, and a compound carries its elements' errors in proportion.", "The states at the Fermi level are averaged over about 0.1 eV.", "A label such as Rh1 counts that element's sites, in the structure's order.", "The formation energy is relative to fcc Rh, diamond Ge and rhombohedral Sb."], "values": {"formation_energy_eV_per_atom": -0.55, "energy_above_hull_meV_per_atom": 22, "cohesive_energy_eV_per_atom": 5.04, "band_gap_eV": 0.0, "states_at_fermi_level_per_eV_per_atom": 0.3, "unenhanced_sommerfeld_coefficient_mJ_per_K2_per_mol_of_atoms": 0.72, "density_g_per_cm3": 9.7, "volume_Å3_per_atom": 16.07, "magnetic_order": "none", "formation_energy_with_spin_orbit_eV_per_atom": -0.545, "band_gap_with_spin_orbit_eV": 0.0, "states_at_fermi_level_with_spin_orbit_per_eV_per_atom": 0.3, "dimensions_of_bonding": 3, "is_polar": true, "nearest_neighbours_Å": {"Rh–Ge": 2.44, "Rh–Sb": 2.58}, "neighbours": {"Rh1": "4 Ge (1 at 2.47, 2 at 2.50 and 1 at 2.62 Å), 2 Sb at 2.66 Å and 2 Rh at 2.85 and 2.99 Å", "Rh2": "4 Ge (1 at 2.44, 2 at 2.57 and 1 at 2.80 Å), 2 Sb at 2.58 Å and 4 Rh (1 at 2.85, 1 at 2.99 and 2 at 3.06 Å)", "Rh3": "5 Ge (2 at 2.48, 1 at 2.53 and 2 at 2.56 Å), 1 Sb at 2.59 Å and 2 Rh at 2.85 and 2.91 Å", "Rh4": "5 Ge (1 at 2.49, 2 at 2.51 and 2 at 2.63 Å), 1 Sb at 2.64 Å and 4 Rh (1 at 2.85, 1 at 2.91 and 2 at 3.06 Å)", "Ge1": "6 Rh at 2.47 to 2.80 Å and 2 Sb at 3.02 Å", "Ge2 and Ge3": "6 Rh at 2.44 to 2.63 Å and 2 Ge at 2.94 Å", "Sb": "6 Rh at 2.58 to 2.66 Å and 2 Ge at 3.02 Å"}, "shortest_distances_of_other_pairs_Å": {"Sb–Sb": 3.52}, "lowest_mixture_of_other_formulas": [{"formula": "RhGe", "space_group": "Pnma", "share_of_atoms": 0.5, "formation_energy_eV_per_atom": -0.558, "structure_is_from": "the Materials Project"}, {"formula": "Rh2GeSb", "space_group": "P2_1/c", "share_of_atoms": 0.5, "formation_energy_eV_per_atom": -0.569, "structure_is_by_analogy": true}], "energy_above_that_mixture_meV_per_atom": 14}, "structure": {"cell": {"a": 5.671, "b": 3.524, "c": 6.433, "beta": 90.13}, "sites": [["Rh", "1a", 0, 0, 0], ["Rh", "1a", 0.4876, 0, 0.891], ["Rh", "1b", -0.0043, 0.5, 0.421], ["Rh", "1b", 0.4903, 0.5, 0.5028], ["Ge", "1a", 0.2875, 0, 0.2891], ["Ge", "1a", 0.8011, 0, 0.6318], ["Ge", "1b", 0.1829, 0.5, 0.7778], ["Sb", "1b", 0.68, 0.5, 0.1292]], "relaxed_in": "r²SCAN", "before_relaxation": {"source": "a calculated one from the Open Quantum Materials Database", "space_group": "Pm", "cell": {"a": 5.729, "b": 3.539, "c": 6.497, "beta": 90.21}, "sites": [["Rh", "1a", 0, 0, 0], ["Rh", "1a", 0.4882, 0, 0.8919], ["Rh", "1b", 0.0002, 0.5, 0.4191], ["Rh", "1b", 0.4951, 0.5, 0.5045], ["Ge", "1a", 0.2894, 0, 0.2868], ["Ge", "1a", 0.8019, 0, 0.6324], ["Ge", "1b", 0.1854, 0.5, 0.7768], ["Sb", "1b", 0.6826, 0.5, 0.1309]]}}, "notes_on_the_results": {"notes": ["The crystal lies 22 meV per atom above another structure of this formula, one from our own calculations in space group Pmc2_1. That structure has a formation energy of −0.571 eV per atom and 16.0 Å³ per atom, and is listed with 16 atoms in its primitive cell. On its own mesh of k-points, that structure's gap is zero in r²SCAN.", "The relaxed crystal is itself among the listed phases, one from OQMD.", "No lower state came from starting with parallel spins."]}, "run_times": {"relaxation_and_ground_state": ["The learned potential PET-MAD, first guess at the structure, which DFT may not use (8 atoms): 11 s on 4 vCPUs (AMD EPYC).", "r²SCAN single point, 5 runs (8 atoms): from 9 s (240 k-points, light settings) to 23 s (672 k-points) on 4 vCPUs, summing to 79 s.", "r²SCAN relaxation (8 atoms, 288 k-points, 7 steps): 41 s on 4 vCPUs (Intel Xeon 6975P-C).", "r²SCAN single point with band energies (8 atoms, 320 k-points, bands at 456 k-points): 78 s on 4 vCPUs (Intel Xeon 6975P-C).", "r²SCAN single point with density of states (8 atoms, 160 k-points, 1,280-point k-mesh for the density of states): 23 s on 4 vCPUs (Intel Xeon 6975P-C).", "r²SCAN+SOC single point with density of states (8 atoms, 160 k-points, 1,280-point k-mesh for the density of states): 48 s on 16 vCPUs (AMD EPYC).", "Together these used 28 vCPU-minutes."]}}